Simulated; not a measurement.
{"formula": "TaNi4Zn5", "space_group": "P4/mmm", "property": "plasma frequency and Fermi velocity", "method": {"name": "r²SCAN", "program": "The DFT code and BoltzTraP2 26.3.1", "known_error": "In our tests on 28 metals, its plasma frequencies missed the measured ones by 13% in the median and were mostly too high, most of all in the magnets Fe and FeSn, at 1.7 and 2.6 times the measured."}, "notes": ["BoltzTraP2 interpolated the bands from 7095 irreducible k-points. The sums over the Fermi surface are at 300 K, without spin–orbit coupling. The plasma frequency is Drude's, unscreened. All electrons are taken to have one mean free path λ, which isn't calculated. Correlations that make electrons heavier are left out."], "structure": {"cell": {"a": 2.829, "c": 15.491}, "sites": [["Ta", "1a", 0, 0, 0], ["Ni", "2g", 0, 0, 0.2201], ["Ni", "2g", 0, 0, 0.4064], ["Zn", "1d", 0.5, 0.5, 0.5], ["Zn", "2h", 0.5, 0.5, 0.126], ["Zn", "2h", 0.5, 0.5, 0.3127]], "relaxed_in": "r²SCAN", "starting_structure": "a calculated one from the Alexandria database"}, "values": {"plasma_frequency_eV": 4.37, "rms_fermi_velocity_1e5_m_per_s": 4.06, "resistivity_times_mean_free_path_1e-16_ohm_m2": 12.1, "lowest_plasma_frequency_eV": 3.73, "highest_plasma_frequency_eV": 4.65, "resistivity_times_mean_free_path_along_best_axis_1e-16_ohm_m2": 10.3, "resistivity_times_mean_free_path_along_worst_axis_1e-16_ohm_m2": 19.0}, "ground_state": {"method": "r²SCAN", "program": "dft", "energy_above_hull_meV_per_atom": 57, "magnetic_order": "none"}, "notes_on_the_results": {"notes": ["The plasma frequency is 4.65 eV in the ab plane and 3.73 along c, with a root mean square of 4.37. On their own k-mesh, these sums have 0.55 states per eV and atom at the Fermi level.", "The resistivity times λ is 10.3 × 10⁻¹⁶ Ω m² in the ab plane and 19.0 along c, with a harmonic mean of 12.1."]}, "run_times": {"this_property": ["r²SCAN single point with band energies (10 atoms, 392 k-points, bands at 77 k-points): 16 s on 4 vCPUs (AMD EPYC).", "r²SCAN single point with band energies, 16 runs (10 atoms, 392 k-points): from 9 s (bands at 162 k-points) to 31 s (bands at 1,020 k-points) on 16 vCPUs, summing to 5.1 min.", "BoltzTraP2, band interpolation and Boltzmann transport, 5 runs (10 atoms, 9 bands): from 6 s (77 irreducible k-points) to 64 s (2,686 irreducible k-points) on 4 vCPUs (AMD EPYC), summing to 1.7 min.", "BoltzTraP2, band interpolation and Boltzmann transport (10 atoms, 9 bands, 7,095 irreducible k-points): 4.2 min on 32 vCPUs (AMD EPYC).", "Together these used 3.7 vCPU-hours."]}}